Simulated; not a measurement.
{"series": "Core levels after adsorption of the compounds SiX4 on amorphous HfO₂ with 6.7 OH per nm²", "what_changes": "the ligands", "about": "These values are gathered from the members' own records, and the series may have further members that aren't given here. A pair of members is compared in the methods that have both. The methods disagree on it if two put it in opposite orders, each by more than any stated margin, and it's otherwise too close to tell if one is within that margin. Signs are counted likewise. A percentage is null where the mean size is within the margin. Agreement between methods doesn't show that they're right.", "quantities": [{"quantity": "Si 2p3/2 binding energy from the clean face's vacuum level, in eV", "methods_and_checks": ["Plane-wave PAW DFT in VASP 6.6.1, as the difference of total energies with and without a core hole, corrected on a surface for the hole's periodic images. Each functional takes the same structure, which r²SCAN+rVV10 in our DFT code relaxed, mostly from a learned potential's proposal. Each element's binding energies are tied to one measured line, so the functionals' agreement on their size shows little, and it's their changes between members that test them. The runs have a frozen core, and on our test molecules r²SCAN's 2p shifts of Al, Si, P and S were on average 6 to 7% larger than all-electron PySCF's, by up to 0.6 eV, and some metals' were off by as large a share or more. A small shift whose initial- and final-state parts nearly cancel can be off by a larger one. A member with unlike atoms of an element gives the sort that its note names. Unless the quantity names an element, that atom can be of another element from one member to the next, as the one that binds comes first. Outside metals each face has its own zero, its vacuum level, so a change of binding energy between faces includes that of their potentials, and spectra wouldn't show it as it stands. Members can differ in their site and coverage, and their own records have the known errors."], "members": [{"member": "SiF4", "note": "2p3/2 of Si in SiF4, bonded to 4 F, and to 2 O of the surface; its sort is unchecked against measurements", "r²SCAN": 108.0, "HSE06": 108.07, "PBEsol": 107.65}, {"member": "SiCl4", "note": "2p3/2 of Si in SiCl4, bonded to 4 Cl, and to 2 O of the surface; its sort is unchecked against measurements", "r²SCAN": 107.71, "HSE06": 107.83, "PBEsol": 107.44}, {"member": "SiBr4", "note": "2p3/2 of Si in SiBr4, bonded to 4 Br, and to 2 O of the surface; its sort is unchecked against measurements", "r²SCAN": 107.44, "HSE06": 107.59, "PBEsol": 107.22}, {"member": "SiI4", "note": "2p3/2 of Si in SiI4, bonded to 4 I, and to 2 O of the surface; its sort is unchecked against measurements", "r²SCAN": 107.01, "HSE06": 107.2, "PBEsol": 106.86}, {"member": "Si(OEt)4", "note": "2p3/2 of Si in Si(OEt)4, bonded to 4 O, and to O of the surface; its sort is unchecked against measurements", "r²SCAN": 107.6, "HSE06": 107.68, "PBEsol": 107.31}], "agreement": {"margin": 0.1, "all methods": {"on_each_member's_sign": {"agree": 5, "disagree": 0}, "on_each_pair's_order": {"agree": 9, "disagree": 0, "too_close_to_tell": 1}}, "HSE06 against r²SCAN": {"on_each_member's_sign": {"agree": 5, "disagree": 0}, "on_each_pair's_order": {"agree": 9, "disagree": 0, "too_close_to_tell": 1}, "mean_difference": 0.122, "mean_absolute_difference_as_percent_of_the_mean_size": 0.1, "mean_absolute_difference_in_changes_between_members_as_percent_of_their_mean_size": 13.8}, "PBEsol against r²SCAN": {"on_each_member's_sign": {"agree": 5, "disagree": 0}, "on_each_pair's_order": {"agree": 9, "disagree": 0, "too_close_to_tell": 1}, "mean_difference": -0.256, "mean_absolute_difference_as_percent_of_the_mean_size": 0.2, "mean_absolute_difference_in_changes_between_members_as_percent_of_their_mean_size": 20.9}}}, {"quantity": "shift of the named atom's line from the free molecule's, in eV", "methods_and_checks": ["Plane-wave PAW DFT in VASP 6.6.1, as the difference of total energies with and without a core hole, corrected on a surface for the hole's periodic images. Each functional takes the same structure, which r²SCAN+rVV10 in our DFT code relaxed, mostly from a learned potential's proposal. Each element's binding energies are tied to one measured line, so the functionals' agreement on their size shows little, and it's their changes between members that test them. The runs have a frozen core, and on our test molecules r²SCAN's 2p shifts of Al, Si, P and S were on average 6 to 7% larger than all-electron PySCF's, by up to 0.6 eV, and some metals' were off by as large a share or more. A small shift whose initial- and final-state parts nearly cancel can be off by a larger one. A member with unlike atoms of an element gives the sort that its note names. Unless the quantity names an element, that atom can be of another element from one member to the next, as the one that binds comes first. Outside metals each face has its own zero, its vacuum level, so a change of binding energy between faces includes that of their potentials, and spectra wouldn't show it as it stands. Members can differ in their site and coverage, and their own records have the known errors."], "members": [{"member": "SiF4", "note": "2p3/2 of Si in SiF4, bonded to 4 F, and to 2 O of the surface; counted from free SiF4's Si bonded to 4 F; its sort is unchecked against measurements", "r²SCAN": -3.88, "HSE06": -3.91, "PBEsol": -3.94}, {"member": "SiCl4", "note": "2p3/2 of Si in SiCl4, bonded to 4 Cl, and to 2 O of the surface; counted from free SiCl4's Si bonded to 4 Cl; its sort is unchecked against measurements", "r²SCAN": -2.49, "HSE06": -2.45, "PBEsol": -2.55}, {"member": "SiBr4", "note": "2p3/2 of Si in SiBr4, bonded to 4 Br, and to 2 O of the surface; counted from free SiBr4's Si bonded to 4 Br; its sort is unchecked against measurements", "r²SCAN": -2.21, "HSE06": -2.15, "PBEsol": -2.26}, {"member": "SiI4", "note": "2p3/2 of Si in SiI4, bonded to 4 I, and to 2 O of the surface; counted from free SiI4's Si bonded to 4 I; its sort is unchecked against measurements", "r²SCAN": -1.78, "HSE06": -1.7, "PBEsol": -1.85}, {"member": "Si(OEt)4", "note": "2p3/2 of Si in Si(OEt)4, bonded to 4 O, and to O of the surface; counted from free Si(OEt)4's Si bonded to 4 O; its sort is unchecked against measurements", "r²SCAN": 0.1, "HSE06": 0.13, "PBEsol": -0.05}], "agreement": {"margin": 0.1, "all methods": {"on_each_member's_sign": {"agree": 4, "disagree": 0, "too_close_to_tell": 1}, "on_each_pair's_order": {"agree": 10, "disagree": 0}}, "HSE06 against r²SCAN": {"on_each_member's_sign": {"agree": 4, "disagree": 0, "too_close_to_tell": 1}, "on_each_pair's_order": {"agree": 10, "disagree": 0}, "mean_difference": 0.036, "mean_absolute_difference_as_percent_of_the_mean_size": 2.3, "mean_absolute_difference_in_changes_between_members_as_percent_of_their_mean_size": 2.9}, "PBEsol against r²SCAN": {"on_each_member's_sign": {"agree": 4, "disagree": 0, "too_close_to_tell": 1}, "on_each_pair's_order": {"agree": 10, "disagree": 0}, "mean_difference": -0.078, "mean_absolute_difference_as_percent_of_the_mean_size": 3.7, "mean_absolute_difference_in_changes_between_members_as_percent_of_their_mean_size": 2.4}}}, {"quantity": "shift from the substrate's own line, of a surface atom that the species has changed, in eV", "methods_and_checks": ["Plane-wave PAW DFT in VASP 6.6.1, as the difference of total energies with and without a core hole, corrected on a surface for the hole's periodic images. Each functional takes the same structure, which r²SCAN+rVV10 in our DFT code relaxed, mostly from a learned potential's proposal. Each element's binding energies are tied to one measured line, so the functionals' agreement on their size shows little, and it's their changes between members that test them. The runs have a frozen core, and on our test molecules r²SCAN's 2p shifts of Al, Si, P and S were on average 6 to 7% larger than all-electron PySCF's, by up to 0.6 eV, and some metals' were off by as large a share or more. A small shift whose initial- and final-state parts nearly cancel can be off by a larger one. A member with unlike atoms of an element gives the sort that its note names. Unless the quantity names an element, that atom can be of another element from one member to the next, as the one that binds comes first. Outside metals each face has its own zero, its vacuum level, so a change of binding energy between faces includes that of their potentials, and spectra wouldn't show it as it stands. Members can differ in their site and coverage, and their own records have the known errors."], "members": [{"member": "SiF4", "note": "4f7/2 of surface Hf bonded to 6 O, and to F of the species; its sort is unchecked against measurements", "r²SCAN": 0.72, "HSE06": 0.77, "PBEsol": 0.67}, {"member": "SiCl4", "note": "4f7/2 of surface Hf bonded to 6 O, and to Cl of the species; its sort is unchecked against measurements", "r²SCAN": 0.56, "HSE06": 0.6, "PBEsol": 0.51}, {"member": "SiBr4", "note": "4f7/2 of surface Hf bonded to 6 O, and to Br of the species; its sort is unchecked against measurements", "r²SCAN": 0.5, "HSE06": 0.54, "PBEsol": 0.45}, {"member": "SiI4", "note": "4f7/2 of surface Hf bonded to 6 O, and to I of the species; its sort is unchecked against measurements", "r²SCAN": 0.4, "HSE06": 0.44, "PBEsol": 0.35}, {"member": "Si(OEt)4", "note": "4f7/2 of surface Hf bonded to 6 O, and to O of the species; its sort is unchecked against measurements", "r²SCAN": 0.46, "HSE06": 0.5, "PBEsol": 0.43}], "agreement": {"margin": 0.1, "all methods": {"on_each_member's_sign": {"agree": 5, "disagree": 0}, "on_each_pair's_order": {"agree": 5, "disagree": 0, "too_close_to_tell": 5}}, "HSE06 against r²SCAN": {"on_each_member's_sign": {"agree": 5, "disagree": 0}, "on_each_pair's_order": {"agree": 5, "disagree": 0, "too_close_to_tell": 5}, "mean_difference": 0.042, "mean_absolute_difference_as_percent_of_the_mean_size": 8.0, "mean_absolute_difference_in_changes_between_members_as_percent_of_their_mean_size": 2.7}, "PBEsol against r²SCAN": {"on_each_member's_sign": {"agree": 5, "disagree": 0}, "on_each_pair's_order": {"agree": 5, "disagree": 0, "too_close_to_tell": 5}, "mean_difference": -0.046, "mean_absolute_difference_as_percent_of_the_mean_size": 8.7, "mean_absolute_difference_in_changes_between_members_as_percent_of_their_mean_size": 5.4}}}]}